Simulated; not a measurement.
{"formula": "Zr2RhGa3", "space_group": "Cm", "property": "optical response and colour of a metal", "method": {"name": "r²SCAN", "program": "dft", "known_error": "In our tests on 21 metals, its reflectance near 633 nm missed the measured one by 4 percentage points in the median, but by 19 to 28 in copper, TiN and AuAl₂, and in an earlier test by 38 in VN."}, "notes": ["The spectrum is that of independent particles, without local fields or spin–orbit coupling. The free electrons' damping isn't calculated, but taken as 0.1 eV. The transitions between bands are smeared by 0.1 eV, and their lifetimes, which would smooth peaks and dips, are left out.", "A reflectance is a flat surface's at normal incidence, and the colour is that of its mirror reflection in daylight. They and ε are means over polarisations. The film is free-standing and has that mean ε, and the sunlight is AM1.5G. The sphere is far smaller than the wavelength, and a value for a range is a mean over photon energy.", "The lowest plasmon is taken as the first energy at which ε₁ rises through zero with an ε₂ under 2, or under 5 if that zero is sharp. The strongest peak of energy loss can lie far higher. Over 8 eV ε₁ often grazes zero, so the plasmon can be many eV wide, and another zero could have counted. Its energy hasn't been tested against measurement."], "values": {"unscreened_plasma_energy_of_free_electrons_eV": 3.25, "least_unscreened_plasma_energy_over_polarisations_eV": 2.87, "polarisation_of_plasmon_and_onset": "in the direction in which the crystal conducts best", "lowest_plasmon_eV": 16.32, "interband_onset_eV": null, "reflectance_percent": {"450 nm": 49, "550 nm": 48, "633 nm": 50, "650 nm": 51}, "permittivity_at_633_nm": {"ε1": 4.0, "ε2": 18}, "interband_ε2": {"0.5 eV": 79, "0.75 eV": 43, "1 eV": 34, "1.25 eV": 25, "1.5 eV": 22, "2 eV": 18, "3 eV": 17, "5 eV": 10}, "colour_CIELAB": {"L*": 75, "a*": 2, "b*": 0, "C*": 2}, "sunlight_absorbed_by_an_opaque_piece_percent": 45, "daylight_through_a_10_nm_film_percent": 25, "width_of_hyperbolic_range_eV": 0.0, "absorption_of_a_small_sphere_in_water_um2_per_um3": {"400 to 700 nm": 13, "700 to 1350 nm": 5.5}, "mean_interband_ε2_from_800_to_2500_nm": 36}, "structure": {"cell": {"a": 9.871, "b": 4.259, "c": 6.518, "beta": 130.79}, "sites": [["Zr", "2a", 0, 0, 0], ["Zr", "2a", 0.0758, 0, 0.5783], ["Rh", "2a", 0.3685, 0, 0.5728], ["Ga", "2a", 0.3707, 0, 0.1765], ["Ga", "2a", 0.6918, 0, 0.9663], ["Ga", "2a", 0.7032, 0, 0.4133]], "relaxed_in": "r²SCAN", "starting_structure": "a calculated one from the Alexandria database"}, "ground_state": {"method": "r²SCAN", "program": "dft", "energy_above_hull_meV_per_atom": 61, "magnetic_order": "none"}, "notes_on_the_results": {"notes": ["The free electrons' plasma energy is 3.25 eV (3.8 at 51° from a, 3.0 along b and 2.9 at 10° from c). The plasmon is given for light polarised in the direction in which the crystal conducts best. That polarisation's ε₁ first rises through zero at 1.06 eV, but with an ε₂ of 24 that is too damped to count as a plasmon. The lowest zero that is sharp, or has little loss, is the plasmon at 16.32 eV.", "For light polarised in the direction in which the crystal conducts best, the ε₂ of the transitions between bands is already over 1 at 0.3 eV, the lowest energy that is looked at, so no onset is given. A clear window, in which it stays under 1 just above the plasmon, is looked for only where the plasmon lies under 5 eV.", "At 633 nm, by axis, ε is −3.2 + 17i at 7° from c, 6.6 + 16i along b and 8.7 + 22i nearly perpendicular to the bc plane. Depending on the polarisation, the reflectance runs from 45 to 55%, a contrast of 10 points.", "The absorption of a small sphere of it in water has no strong, clear peak between 0.5 and 5 eV, but rises to 49 μm² per μm³ by 5 eV. The sphere's plasmon needs ε₁ near −3.5 and a small ε₂.", "From 2.88 eV to 4.35 eV, ε₁ is negative for one polarisation and positive for another, and that is the widest of several such stretches. But to count as hyperbolic it has to be larger in size than ε₂ in both, and no such range is 0.05 eV wide. Within that stretch it comes nearest at 3.32 eV, where ε is −1.1 + 16i perpendicular to the bc plane and 2.7 + 14i along c."]}, "run_times": {"this_property": ["r²SCAN single point with independent-particle optics (6 atoms, 600 k-points, 300-point k-mesh for the optics, 88 bands, k·p interpolation between the k-points): 98 s on 4 vCPUs (AMD EPYC)."]}}